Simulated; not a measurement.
{"formula": "Cd4TeSe3", "space_group": "P-43m", "property": "point defect", "of": {"defect": "Te vacancy"}, "method": {"name": "DD-RSH-CAM supercell at one k-point, with the atoms relaxed from where r²SCAN+rVV10 left them after a search in PBEsol, and corrected for its size, with r²SCAN+rVV10's changes of energy in a larger supercell of 96 atoms", "program": "VASP 6.6.1, with our DFT code for the band gap and the permittivities, and pydefect 0.10.1 for the correction", "known_error": "Seven anion vacancies' levels were 0.2 eV from measured ones on average; those tests had no larger supercell and no relaxation in the hybrid."}, "notes": ["Charges from +2 to −2 were calculated, in a supercell of 48 atoms whose images lie 10.7 Å apart. There, at one mean-value k-point, away from Γ, VASP relaxed 13 defect structures with PBEsol, and then, with r²SCAN+rVV10, the best at each charge that the defect held. A relaxation stops, often at its first step in the second functional, once it is predicted to gain under 4 meV more in the first or 8 meV in the second, and that gain is counted. One that runs out of steps may have up to 50 meV left. The size correction (after Kumagai and Oba) uses a static permittivity of 10.2.", "The remaining notes are on the crystal's structure and ground state.", "Without spin–orbit coupling, a narrow gap in r²SCAN+rVV10 of a compound of Sb, Te, Hg or Tl can be too wide as well as too narrow.", "With spin–orbit coupling a gap in r²SCAN+rVV10 is usually too narrow, so it needn't be nearer the real one than the gap without."], "caution": "Some of these results are doubtful; see the notes after them.", "values": {"host_band_gap_eV": 1.84, "stable_charges": [2, 0], "transition_levels": [{"charges": "+2/0", "above_valence_band_eV": 1.17, "below_conduction_band_eV": 0.68}]}, "structure": {"cell": {"a": 6.206}, "sites": [["Cd", "4e", 0.2589, 0.2589, 0.2589], ["Te", "1a", 0, 0, 0], ["Se", "3c", 0, 0.5, 0.5]], "relaxed_in": "r²SCAN+rVV10", "starting_structure": "an ordered model of a disordered alloy, made by putting other elements into a structure from the Materials Project or the Crystallography Open Database and relaxing it with the learned potential PET-OMat"}, "ground_state": {"method": "r²SCAN+rVV10", "program": "our DFT code", "energy_above_hull_meV_per_atom": 11, "magnetic_order": "none"}, "notes_on_the_results": {"notes": ["VASP then relaxed the perfect cell and five of the defect's structures in DD-RSH-CAM, on the same lattice but without dispersion forces. The perfect cell's atoms hardly moved. The valence-band top is the perfect cell's highest level, moved by r²SCAN's step from its k-point to the true top, and the gap of 1.8 eV is DD-RSH-CAM's by our DFT code. These values leave out spin–orbit coupling, which narrows the ground state's gap by 0.16 eV. DD-RSH-CAM's share of exact exchange falls from 100% at short range to 15% at long range, which is the inverse of the crystal's electronic permittivity, and is half way between at 0.4 Å.", "With r²SCAN+rVV10, VASP also relaxed the states that are stable or nearly so in a larger supercell, of 96 atoms whose images lie 15.2 Å apart, and corrected them likewise. That changed their energies by 0.00 eV at +2, −0.03 eV at +1, −0.27 eV at 0 and −0.10 eV at −1. DD-RSH-CAM wasn't run in that cell, and its energies at those charges are given the same changes. A still larger cell might move a level by up to as much again, either way.", "As the Fermi level rises through the gap, the defect's charge goes from +2 to 0. (+2/0) lies 1.17 eV above the valence-band top and 0.68 eV below the conduction-band bottom. It takes more than one electron at once (negative U), and there the charge +1 lies 0.50 eV higher. No negative state was found to be stable in the gap.", "Counting from the valence-band top, the study from r²SCAN+rVV10's energies, in HSE06's gap of 1.4 eV, has (+2/0) at 0.74 eV. That puts (+2/0) 0.66 eV below HSE06's conduction-band bottom.", "At a charge of +2, its 4 nearest Cd (at first 2.78 Å away) move about 0.4 Å outwards. At a charge of 0, its 4 nearest Cd (at first 2.78 Å away) move by up to 0.1 Å outwards and 0.9 Å inwards.", "The defect's own relaxation in DD-RSH-CAM gained 0.00 eV at +2, 0.02 eV at +1, 0.07 eV at 0, 0.01 eV at −1 and 0.02 eV at −2.", "The following capture's numbers are only for information, and aren't settled, since one of its two states isn't counted as stable. At a charge of +1 the defect can capture an electron from the conduction-band bottom, which frees 1.17 eV. The atoms then move, by 9.6 amu^½ Å in mass-weighted distance, and give 0.87 eV to phonons, so the emission peaks at 0.31 eV. Of that relaxation, 0.08 eV is the correction for the cell's size, mostly for the ions' polarisation beyond it. The motion and its forces are only those within the cell. By the forces that set off that motion, the phonons' mean energy is 11 meV, and so the Huang–Rhys factor is 78. That makes the band 0.23 eV wide at half its height in the cold, and 0.50 eV at 300 K. The two states' parabolas cross 0.03 eV up, which is the classical barrier to capture without light. Any error in DD-RSH-CAM's gap passes into these energies. This capture is at the level (+1/0), 0.67 eV above the valence-band top and 1.17 eV below the conduction-band bottom. That isn't among the levels above, since the state at a charge of +1 misses being stable by 0.50 eV where it comes nearest. In that state, with one unpaired electron and 41% of the atoms' spin on two Cd, its 4 nearest Cd (at first 2.78 Å away) move by up to 0.3 Å outwards and 0.4 Å inwards.", "Another form of this crystal is 3 meV per atom lower, so this one may be unstable to a distortion that this supercell can't hold."]}, "run_times": {"this_property": ["Our DFT code, r²SCAN DFPT permittivity and Born charges with their ground state (8 atoms, 5×5×5 k-mesh, 7×7×7 k-mesh for the density and further k-points of its own for the field's response): 64 s on 16 vCPUs (AMD EPYC).", "Our DFT code, RPA@r²SCAN dielectric matrix at one q-point with its ground state (8 atoms, 4 k-points, 997 empty bands, 150 eV screening cutoff): 13 s on 16 vCPUs (AMD EPYC).", "Our DFT code, DD-RSH-CAM single point (8 atoms, 54 k-points): 17 s on 16 vCPUs (AMD EPYC).", "Our DFT code, DD-RSH-CAM's screened stand-in single point with band energies (8 atoms, 54 k-points, bands at 1 k-point): 37 s on 16 vCPUs (Intel Xeon).", "Our DFT code, r²SCAN single point, 2 runs (8 atoms): 8 s (54 k-points) and 12 s (256 k-points) on 4 vCPUs (AMD EPYC).", "Our DFT code, r²SCAN single point with band energies, 3 runs (8 atoms, 5×5×5 k-mesh): from 9 s (bands at 2 k-points) to 17 s (bands at 36 k-points) on 4 vCPUs (AMD EPYC), summing to 36 s.", "Our DFT code, HSE06 single point with band energies (8 atoms, 54 k-points, bands at 1 k-point): 26 s on 16 vCPUs (AMD EPYC).", "Our DFT code, r²SCAN DFPT Γ-point phonons, permittivity and Born charges with their ground state (8 atoms, 5×5×5 k-mesh, 7×7×7 k-mesh for the density and further k-points of its own for the field's response): 76 s on 16 vCPUs (AMD EPYC).", "pydefect, finite-size charge corrections, 22 runs: 2 to 3 s each on 4 vCPUs (AMD EPYC), summing to 45 s.", "Its runs, timed or not, include those on the perfect crystal, and the semilocal search for the defect's structures."]}}